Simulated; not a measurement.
{"formula": "SrSiP2", "space_group": "I-42d", "property": "relaxed structure and formation energy", "method": {"name": "r²SCAN", "program": "dft", "known_error": "On compounds other than oxides and halides in our tests, it missed measured formation enthalpies by 0.06 eV per atom and volumes by 1.6% on average. Its competing phases and elements may have used one too. Put on one zero, their energies agreed within 0.13 meV per atom in nine of ten, but about one magnetic run in fifty ended in another state."}, "notes": ["A learned potential took the relaxation's first steps, and DFT finished it. No distortion of lower symmetry was looked for, except any that an order of spins or orbitals brings, so the crystal may be unstable against one.", "The hull is built from a list of measured and predicted phases of these elements, in the same method. Most of those were relaxed by a learned potential and then loosely by DFT, which in a few left the potential's cell as it was.", "The formation energy is relative to fcc Sr (ferromagnetic in r²SCAN, unlike the real metal; the moments lower that metal by about 8 meV per Sr atom), diamond Si and black P (measured enthalpies usually start from red P or else from white P, which lies higher).", "The gap in r²SCAN is typically 20 to 30% too narrow, by our tests."], "values": {"formation_energy_eV_per_atom": -0.828, "energy_above_hull_meV_per_atom": 15, "cohesive_energy_eV_per_atom": 4.14, "band_gap_eV": 1.51, "gap_is_direct": true, "least_direct_gap_eV": 1.51, "density_g_per_cm3": 3.21, "volume_Å3_per_atom": 22.99, "magnetic_order": "none", "dimensions_of_bonding": 3, "is_polar": false, "nearest_neighbours_Å": {"Si–P": 2.25, "Sr–P": 3.06}, "neighbours": {"Sr": "8 P (4 at 3.06 and 4 at 3.57 Å)", "Si": "4 P at 2.25 Å [SiP₄, with angles of 101 and 128°]", "P": "2 Si at 2.25 Å (123° apart) and 4 Sr (2 at 3.06 and 2 at 3.57 Å)"}, "shortest_distances_of_other_pairs_Å": {"Sr–Si": 3.92, "Sr–Sr": 3.95, "Si–Si": 3.95}, "lowest_mixture_of_other_formulas": [{"formula": "Sr3Si2P4", "space_group": "C2/c", "share_of_atoms": 0.585, "formation_energy_eV_per_atom": -1.038, "structure_is_by_analogy": true}, {"formula": "Sr3Si8P14", "space_group": "P2_1/c", "share_of_atoms": 0.375, "formation_energy_eV_per_atom": -0.517, "structure_is_by_analogy": true}, {"formula": "SrP3", "space_group": "C2/m", "share_of_atoms": 0.04, "formation_energy_eV_per_atom": -0.784, "structure_is_from": "the Materials Project"}], "energy_above_that_mixture_meV_per_atom": 4}, "structure": {"cell": {"a": 6.85, "c": 7.84}, "sites": [["Sr", "4a", 0, 0, 0], ["Si", "4b", 0, 0, 0.5], ["P", "8d", 0.3424, 0.25, 0.125]], "relaxed_in": "r²SCAN", "before_relaxation": {"source": "a calculated one from the Alexandria database", "space_group": "I-42d", "cell": {"a": 6.877, "c": 7.856}, "sites": [["Sr", "4a", 0, 0, 0], ["Si", "4b", 0, 0, 0.5], ["P", "8d", 0.3416, 0.25, 0.125]]}}, "notes_on_the_results": {"notes": ["Through its 8 P, Sr shares faces with 4 Sr, edges with 6 Si, and corners with 12 Sr and 4 Si. Through its 4 P, Si shares edges with 6 Sr, and corners with 4 Sr and 4 Si (Si–P–Si 123°).", "The crystal lies 15 meV per atom above another structure of this formula, one from Alexandria in space group C2/c. That structure has a formation energy of −0.843 eV per atom and 23.1 Å³ per atom, and is listed with 32 atoms in its primitive cell. On its own mesh of k-points, that structure's gap is 1.2 eV in r²SCAN.", "The relaxed crystal is itself among the listed phases, one built by analogy with a form of MgSiP₂.", "No moments survive from a start with parallel spins.", "The band gap is direct, at Γ."]}, "run_times": {"relaxation_and_ground_state": ["The learned potential PET-MAD, first guess at the structure, which DFT may not use (8 atoms): 15 s on 4 vCPUs (AMD EPYC).", "r²SCAN single point, 2 runs (8 atoms): 9 s (75 k-points, spin-polarised) and 9 s (192 k-points) on 4 vCPUs (AMD EPYC).", "r²SCAN relaxation (8 atoms, 75 k-points, 4 steps): 10 s on 4 vCPUs (AMD EPYC).", "r²SCAN single point with band energies, 2 runs (8 atoms, 75 k-points): 6 s (bands at 10 k-points) and 12 s (bands at 59 k-points) on 4 vCPUs (AMD EPYC).", "Together these used 4.1 vCPU-minutes."]}}